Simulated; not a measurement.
{"formula": "Cu3VS4", "space_group": "P-43m", "property": "the electronic and static permittivities, Born charges and optical vibrations at Γ", "method": {"name": "the dielectric response, starting from the crystal as relaxed in HSEsol", "program": "our DFT code", "run_in": "HSEsol", "as_run": ["Our DFT code calculated the response to a field and the vibrations at Γ by perturbation theory in HSEsol, for the relaxed crystal. The force constants come from a coarser k-mesh than usual, and are corrected by the change that r²SCAN shows between the two."], "by_quantity": ["birefringence: HSEsol, of the electrons alone, at long wavelengths; in size", "refractive index: HSEsol, of the electrons alone, at long wavelengths"], "in_general": "Perturbation theory gives the electronic permittivity and, except in most magnets, the Born charges. Where it can't take the ground state's functional, another stands in. Harmonic vibrations give the ions' part. Against measurements, r²SCAN's electronic permittivity was typically 5% off (HSE06's 2%), at worst 31% high or 66% low, and the top frequency 3%. Across 120 crystals, r²SCAN's static permittivity was typically 4% off below 20, and 21% above. Our DFT code gives the electrons' response and force constants. A repeat uses VASP. Our own scripts take slopes where runs give only forces or Berry phases, impose symmetry and sum rules, find the modes, and apply Gonze and Lee's formulas."}, "notes": ["Our DFT code calculated the response to a field and the vibrations at Γ by perturbation theory in HSEsol, for the relaxed crystal. The force constants come from a coarser k-mesh than usual, and are corrected by the change that r²SCAN shows between the two."], "values": {"electronic_permittivity": 5.87, "static_permittivity": 6.2, "refractive_index": 2.423, "birefringence": 0, "lowest_optical_vibration_at_Γ_in_cm⁻¹": 91, "highest_vibration_at_Γ_without_the_longitudinal_shift_in_cm⁻¹": 473, "highest_vibration_at_Γ_with_the_longitudinal_shift_in_cm⁻¹": 484}, "structure": {"cell": {"a": 5.372}, "sites": [["Cu", "3c", 0, 0.5, 0.5], ["V", "1b", 0.5, 0.5, 0.5], ["S", "4e", 0.2666, 0.2666, 0.2666]], "relaxed_in": "HSEsol", "starting_structure": "a measured one from the Crystallography Open Database"}, "notes_on_the_results": {"notes": ["Electronic permittivity ε∞, with the ions held: 5.87. Well below the gap and above the vibrations, the mean gives a refractive index of 2.423.", "Born charges in e, as means over directions: Cu +0.11 (principal values −0.18, +0.26 and +0.26), V +1.91, S −0.56 (principal values −1.84, +0.08 and +0.08).", "Static permittivity, with the ions free and the cell held: 6.23. Of the 0.36 that the ions add to the mean, 0.28 comes from the vibration at 473 cm⁻¹ (kinetic energy 51% V and 46% S), 0.04 from that at 214 cm⁻¹ (41% Cu, 33% S and 26% V) and 0.03 from that at 304 cm⁻¹ (84% S and 13% Cu). The polar vibrations' mean frequency, weighted by what each adds and taken over inverse squares, is 377 cm⁻¹.", "Optical vibrations at Γ, without the longitudinal shift, in cm⁻¹: 91 (×3), 161* (×3), 214* (×3), 277 (×3), 304* (×3), 318 (×2), 417, 473* (×3). Those marked * are infrared-active. The lowest one's kinetic energy is 83% Cu and 17% S, and the highest one's 51% V and 46% S. With the field that a long polar wave brings, the highest frequency in any direction is 484 cm⁻¹."]}, "run_times": {"this_calculation": ["Our DFT code, HSEsol DFPT Γ-point phonons with their ground state (8 atoms, 54 k-points): 3.1 min on 16 vCPUs (AMD EPYC).", "Our DFT code, r²SCAN DFPT Γ-point phonons with their ground state (8 atoms, 54 k-points): 94 s on 4 vCPUs (Intel Xeon).", "Our DFT code, r²SCAN DFPT Γ-point phonons with their ground state (8 atoms, 5×5×5 k-mesh): 48 s on 16 vCPUs (Intel Xeon).", "Our DFT code, HSEsol single point (8 atoms, 32 k-points): 10 s on 16 vCPUs (AMD EPYC).", "Our DFT code, HSEsol DFPT permittivity and Born charges with their ground state (8 atoms, 32 k-points, 32-point k-mesh for the field's response in a reduced basis, 600-point k-mesh for the sum of the electric susceptibility, 3×3×3 k-mesh for the exact exchange in that response): 4.5 min on 16 vCPUs (AMD EPYC).", "Together these used 2.4 vCPU-hours."]}}